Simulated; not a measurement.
{"formula": "KBa2MnCl8", "space_group": "P-1", "property": "relaxed structure and formation energy", "method": {"name": "r²SCAN+U+rVV10 (U = 1.7 eV on Mn)", "program": "dft", "known_error": "On oxides and halides with a U in our tests, it missed measured formation enthalpies by 0.03 eV per atom and volumes by 2% on average. Its competing phases and elements may have used any of our builds. Put on one zero, their energies agreed within 0.13 meV per atom in nine of ten, but about one magnetic run in fifty ended in another state."}, "notes": ["A learned potential took the relaxation's first steps, and DFT finished it. No distortion of lower symmetry was looked for, except any that an order of spins or orbitals brings, so the crystal may be unstable against one.", "The hull is built from a list of measured and predicted phases of these elements, in the same method. Most of those were relaxed by a learned potential and then loosely by DFT, which in a few left the potential's cell as it was.", "The energies of the metals with a U, and of O₂, F₂ and Cl₂, each have a shift that is fitted to measured formation enthalpies.", "A label such as Cl1 counts that element's sites, in the structure's order.", "The formation energy is relative to bcc K, bcc Ba, Mn's fitted energy and Cl₂'s fitted energy.", "Our list of phases has no other structure of this formula, so none was compared.", "In our tests on five chlorides and bromides, the gap in r²SCAN with a U was up to 1.5 eV too narrow.", "r²SCAN+U+rVV10 can choose the wrong magnetic order, or give one to a crystal that really has none."], "caution": "Some of these results are doubtful; see the notes after them.", "structure": {"cell": {"a": 5.847, "b": 6.837, "c": 8.695, "alpha": 89.17, "beta": 74.16, "gamma": 85.49}, "sites": [["K", "1a", 0, 0, 0], ["Ba", "2i", 0.326, 0.4822, 0.2866], ["Mn", "1b", 0, 0, 0.5], ["Cl", "2i", 0.1657, 0.2313, 0.6155], ["Cl", "2i", 0.2068, 0.7116, 0.6295], ["Cl", "2i", 0.276, 0.3618, 0.9702], ["Cl", "2i", 0.317, -0.0105, 0.272]], "relaxed_in": "r²SCAN+U+rVV10 (U = 1.7 eV on Mn)", "before_relaxation": {"source": "a calculated one from the Alexandria database", "space_group": "P-1", "cell": {"a": 6.001, "b": 7.066, "c": 8.905, "alpha": 88.83, "beta": 73.23, "gamma": 85.38}, "sites": [["K", "1a", 0, 0, 0], ["Ba", "2i", 0.3272, 0.4712, 0.2863], ["Mn", "1b", 0, 0, 0.5], ["Cl", "2i", 0.1454, 0.2234, 0.6206], ["Cl", "2i", 0.2126, 0.701, 0.6187], ["Cl", "2i", 0.2904, 0.3522, 0.9689], ["Cl", "2i", 0.3115, 0.0064, 0.2804]]}}, "values": {"formation_energy_eV_per_atom": -2.23, "energy_above_hull_meV_per_atom": 66, "band_gap_eV": 1.0, "gap_is_direct": false, "least_direct_gap_eV": 1.07, "density_g_per_cm3": 3.25, "volume_Å3_per_atom": 27.78, "magnetic_order": "ferromagnetic", "kind_of_order_is_decided_in_this_method": false, "net_moment_μB_per_formula_unit": 4.0, "dimensions_of_bonding": 3, "is_polar": false, "nearest_neighbours_Å": {"Mn–Cl": 2.29, "Ba–Cl": 2.98, "K–Cl": 3.03}, "neighbours": {"K": "8 Cl at 3.03 to 3.66 Å [2 more Cl at 4.05 Å]", "Ba": "9 Cl at 2.98 to 3.47 Å [1 more Cl at 3.97 Å]", "Mn": "6 Cl (2 at 2.29, 2 at 2.31 and 2 at 2.63 Å) [MnCl₆ octahedron, uneven bonds]", "Cl1 and Cl4": "1 Mn at 2.29 to 2.31 Å, 2 Ba at 3.26 to 3.47 Å and 1 K at 3.38 to 3.60 Å", "Cl2": "1 Mn at 2.63 Å, 3 Ba (1 at 3.20, 1 at 3.27 and 1 at 3.37 Å) and 1 K at 3.66 Å", "Cl3": "2 Ba at 2.98 and 3.00 Å and 1 K at 3.03 Å"}, "lowest_mixture_of_other_formulas": [{"formula": "BaCl2", "space_group": "Pnma", "share_of_atoms": 0.5, "formation_energy_eV_per_atom": -2.955, "structure_is_from": "the Materials Project"}, {"formula": "K2MnCl6", "space_group": "Fm-3m", "share_of_atoms": 0.375, "formation_energy_eV_per_atom": -1.639, "structure_is_from": "the Materials Project"}, {"formula": "MnCl2", "space_group": "R-3m", "share_of_atoms": 0.125, "formation_energy_eV_per_atom": -1.635, "structure_is_from": "the Materials Project"}], "energy_above_that_mixture_meV_per_atom": 66}, "notes_on_the_results": {"notes": ["Another state ties with parallel spins, which are shown by convention.", "Through its 9 Cl, Ba shares faces with 1 Ba and 2 Mn, edges with 2 Ba, and corners with 4 Ba and 1 Mn. Through its 6 Cl, Mn shares faces with 4 Ba, and corners with 2 Ba. That count leaves out K.", "The magnetic order is undecided, since the lowest states are too close to rank with confidence.", "The gap depends on the order: in r²SCAN+U+rVV10 and on the same k-points, another state, with opposed spins and no net moment, has a gap that is 0.06 eV wider.", "Occupations of the d shells' natural orbitals, out of 1 for each spin, with U = 1.7 eV on Mn: Mn, majority 1.00 × 3, 0.99, 0.62 and minority 0.25, 0.14, 0.07, 0.05 × 2.", "The electrons with a U may settle in several states, and this is the lowest that a search found in this cell.", "The band gap is indirect, from a point near k = (0.28, 0.04, 0.01) to a point near k = (0.27, 0.24, 0.34). Both edges of the gap belong to the majority spin. The least direct gap within one spin lies at a point near k = (0.21, 0.04, 0.03). Here k is in the reciprocal axes of the conventional cell."]}, "run_times": {"relaxation_and_ground_state": ["The learned potential PET-OMat, first guess at the structure, which DFT may not use (12 atoms): 7 s on 4 vCPUs (AMD EPYC).", "r²SCAN+U+rVV10 single point, 15 runs (spin-polarised): from 8 s (12 atoms, 32 k-points, light settings) to 53 s (12 atoms, 144 k-points) on 16 vCPUs (Intel Xeon), summing to 4.8 min.", "r²SCAN+U+rVV10 single point, 7 runs (12 atoms, spin-polarised, light settings): from 15 s to 20 s (both of those: 18 k-points) on 4 vCPUs (Intel Xeon), summing to 2.2 min.", "r²SCAN+U+rVV10 search for the lowest filling of the orbitals, 2 runs (12 atoms, 12 k-points, spin-polarised, light settings): 35 to 36 s each on 4 vCPUs (Intel Xeon).", "r²SCAN+U+rVV10 relaxation (12 atoms, 32 k-points, spin-polarised, 7 steps): 13 s on 16 vCPUs (AMD EPYC).", "r²SCAN+U+rVV10 single point with band energies, 3 runs (12 atoms, 144 k-points, spin-polarised): from 38 s (bands at 45 k-points) to 74 s (bands at 134 k-points) on 16 vCPUs (Intel Xeon), summing to 2.6 min.", "Together these used 2.3 vCPU-hours."]}}